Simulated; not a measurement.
{"formula": "LiF", "space_group": "Fm-3m", "property": "relaxed structure and ground state", "method": {"name": "r²SCAN0", "program": "dft", "in_general": "The crystal is relaxed with density functional theory in a plane-wave PAW code, using r²SCAN0, a hybrid of r²SCAN with a quarter of exact exchange, with spin. DFT starts from a learned potential's guess (PET-MAD or PET-OMat) where that lies near the starting structure, and from the starting structure too where the guess goes far. A few collinear magnetic orders are tried wherever a moment survives, and the relaxation keeps the starting symmetry unless such an order lowers it. All this is at 0 K, for perfectly ordered crystals, without zero-point energy, spin–orbit coupling, a Hubbard U or long-range dispersion forces. Here r²SCAN relaxes each crystal first and searches its magnetic orders. r²SCAN0 then relaxes it again on a coarser k-mesh, and its energy is corrected to the usual mesh by the change that r²SCAN shows between the two. In HSE06, where we tested it, that leaves an error of about 2 meV per atom in an insulator, and up to 20 in a metal. Where both functionals give a crystal no moments and a gap of over 0.15 eV, and r²SCAN shows that the coarser mesh displaces its structure, that is corrected in the same way."}, "values": {"volume_Å3_per_atom": 7.75, "density_g_per_cm3": 2.78, "formation_energy_eV_per_atom": -3.247, "band_gap_eV": 13.32, "least_direct_gap_eV": 13.32, "magnetic_order": "none"}, "structure": {"cell": {"a": 3.957}, "sites": [["Li", "4a", 0, 0, 0], ["F", "4b", 0.5, 0.5, 0.5]], "relaxed_in": "r²SCAN0", "starting_structure": "a measured one from the Crystallography Open Database", "before_relaxation": {"space_group": "Fm-3m", "cell": {"a": 4.028}, "sites": [["Li", "4a", 0, 0, 0], ["F", "4b", 0.5, 0.5, 0.5]]}}, "measured": ["Measured at an unlisted temperature: a = 4.028 Å (Ott, Zeitschrift für Kristallographie, 1926; COD 1010990). Cells that old were often given in kX units, and so may be 0.2% too short. The relaxed volume is 5.2% smaller."], "notes_on_the_results": {"notes": ["Relaxed LiF: space group Fm-3m, 2 atoms in the primitive cell, 7.75 Å³ per atom, 2.78 g/cm³", "Neighbours: Li has 6 F at 1.98 Å [LiF₆ octahedron]. F has 6 Li at 1.98 Å. The shortest Li–Li distance is 2.80 Å.", "Formation energy: −3.247 eV per atom, from bcc Li (space group Im-3m) and F₂ molecules.", "Magnetism: no moments.", "r²SCAN had relaxed the crystal to 7.94 Å³ per atom.", "Band gap (r²SCAN0): 13.32 eV, direct, at Γ. On this structure r²SCAN's gap is 10.57 eV, and direct."]}, "run_times": {"this_calculation": ["r²SCAN single point, 4 runs (2 atoms): from 1 s (8×8×8 k-mesh, spin-polarised) to 2 s (6×6×6 k-mesh) on 4 vCPUs (Intel Xeon), summing to 5 s.", "r²SCAN relaxation (2 atoms, 8×8×8 k-mesh, 4 steps): 2 s on 4 vCPUs (Intel Xeon).", "r²SCAN0 relaxation (2 atoms, 6×6×6 k-mesh, 4 steps): 16 s on 16 vCPUs (Intel Xeon).", "r²SCAN single point with band energies, 2 runs (2 atoms, 8×8×8 k-mesh): 4 s (bands at 132 k-points) and 4 s (bands at 9 k-points) on 4 vCPUs (Intel Xeon).", "r²SCAN0 single point with band energies (2 atoms, 7×7×7 k-mesh, bands at 1 k-point): 8 s on 16 vCPUs (Intel Xeon).", "Together these used 7.4 vCPU-minutes."]}}